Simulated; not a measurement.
{"formula": "Cr2Ni5Rh2", "space_group": "P-1", "property": "magnetic ground state among collinear orders", "method": {"name": "r²SCAN", "program": "dft", "known_error": "On metals of V to Ni other than oxides and halides in our tests, it told rightly whether a magnet has a net moment or is an antiferromagnet in 82 of 96, made strong magnets' net moments 14% too large on average, and gave moments to 13 of 22 that have no magnetic order. Its competing phases and elements may have used any of our builds. Put on one zero, their energies agreed within 0.13 meV per atom in nine of ten, but about one magnetic run in fifty ended in another state."}, "notes": ["The moments are spins alone, and a site's is that within a sphere whose radius is about 0.4 of its atom's shortest bond.", "A label such as Ni1 counts that element's sites, in the structure's order.", "Moments that are too large can reverse the polarisation's sign, as they do in iron.", "r²SCAN puts the magnetic metals Cr, Fe and Co too low in energy beside many of their compounds, so one that has been made can seem unstable, most of all where that element is among its competing phases.", "In our tests r²SCAN made most magnetic metals' net moments too large, a few by over half. A weak moment can be several times too large, and even a large one may not be real."], "caution": "Some of these results are doubtful; see the notes after them.", "structure": {"cell": {"a": 4.427, "b": 4.439, "c": 5.706, "alpha": 75.27, "beta": 82.67, "gamma": 80.73}, "sites": [["Cr", "2i", 0.1116, 0.5593, 0.7782], ["Ni", "1a", 0, 0, 0], ["Ni", "2i", 0.2262, 0.1029, 0.5528], ["Ni", "2i", 0.4427, 0.2146, 0.1138], ["Rh", "2i", 0.3298, 0.6686, 0.3237]], "relaxed_in": "r²SCAN", "starting_structure": "a calculated one from the Alexandria database"}, "values": {"magnetic_order": "ferrimagnetic", "kind_of_order_is_decided_in_this_method": false, "net_moment_μB_per_formula_unit": 2.98, "magnetisation_T": 0.33, "site_moments_μB": {"Cr": [2.53, -2.63], "Ni1": [0.52, 0.29], "Ni2": [0.61, 0.58], "Ni3": [0.57, 0.52], "Rh": [0.45, 0.21]}, "spin_polarisation_at_fermi_level_percent": -16, "list_of_orders": [{"order": "spins opposed in all of the Cr–Cr pairs at 2.71 Å, none at 3.57 Å, half at 4.35 Å, all at 4.41 Å and 1/3 at 4.44 Å", "energy_meV_per_magnetic_atom": -25}, {"order": "spins opposed in all of the Cr–Cr pairs at 2.71 Å, all at 3.57 Å, none at 4.35 Å, all at 4.41 Å and 2/3 at 4.44 Å", "energy_meV_per_magnetic_atom": -25}, {"order": "the ground state's order (spins opposed in all of the Cr–Cr pairs at 2.71 Å, none at 3.57 Å, all at 4.35 Å, all at 4.41 Å and 2/3 at 4.44 Å)", "energy_meV_per_magnetic_atom": -23}, {"order": "spins opposed in all of the Cr–Cr pairs at 2.71 Å, all at 3.57 Å, half at 4.35 Å, all at 4.41 Å and 1/3 at 4.44 Å", "energy_meV_per_magnetic_atom": -21}, {"order": "parallel spins on Cr with Ni1, Ni2 and Ni3 opposed", "energy_meV_per_magnetic_atom": 0}]}, "ground_state": {"method": "r²SCAN", "program": "dft", "energy_above_hull_meV_per_atom": 87}, "notes_on_the_results": {"notes": ["By their coarse meshes of k-points, the list's energies can be several meV off.", "The polarisation is averaged over about 0.1 eV, and is negative since it favours the minority spin.", "The magnetic order is undecided, since the lowest states are too close to rank with confidence. One of them has opposed spins and no net moment, and the values are for another. Spins are parallel out to 2.50 Å, and opposed in half of the Cr–Ni2 pairs at 2.53 Å and in none of the Ni2–Ni2 pairs at 2.53 Å. That leaves out the Ni atoms with smaller moments.", "This is the lowest state found from 18 collinear starts. The list's distances and energies, per magnetic atom, are from rougher runs with fewer k-points, on the structure relaxed from parallel spins. With the two compared states relaxed and with the full k-points, this state lies 31 meV per magnetic atom below the state whose large Cr spins are parallel. The order that is lowest in the list ends 1.3 meV per magnetic atom above this one. The list leaves out further states, from −12.0 up. The atoms that count as magnetic here are all of the Cr and 9/10 of the Ni.", "In its magnetic order, a distortion shifts atoms by up to 0.01 Å, which is averaged out in the structure that is given."]}}